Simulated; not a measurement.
{"property": "XPS core-level shifts at a defect", "host": "monoclinic HfO₂", "formula": "HfO2", "space_group": "P2_1/c", "defect": "Al on a site of Hf next to Sn on a site of Hf", "symbol": "Al_Hf–Sn_Hf(-3)", "charge": -3, "series": ["Core-level shifts of Al in monoclinic HfO₂", "Core-level shifts of Sn in monoclinic HfO₂", "Core-level shifts of the host's atoms around a guest on a site of Hf next to Sn on a site of Hf in monoclinic HfO₂"], "method": "Every value is calculated by DFT, and not measured, in the plane-wave PAW program VASP 6.6.1. The cell has 144 sites, on a lattice from r²SCAN in our DFT code, with one mean-value k-point, a cutoff of 410 eV and the PAW files Al_GW, Hf_sv_GW, O and Sn_d. The start is the lowest state of this charge in an earlier search of many sites, shapes and spins, in r²SCAN and HSE06. Its relaxation is in the meta-GGA r²SCAN, as a closed shell. That state's bonds, charges and core levels are used to choose at most three atoms, within 5.5 Å of the defect. On that structure, r²SCAN, the screened hybrid HSE06 and the GGA PBEsol give each one's binding energy as the difference of two total energies (ΔSCF), without and with a whole core hole. Its electron leaves the cell, the valence electrons relax, and the atoms and the other core electrons are held. The hole has no spin, and there is no spin–orbit coupling. Such an energy holds a constant of the PAW file, so only its shift is given, from a reference in the same supercell. Our own code aligns each cell with the perfect one by its far atoms' core levels, and takes out the potential of a charged defect's images, as Kumagai and Oba's point charges (Phys. Rev. B 89, 195205) in the crystal's calculated static permittivity. Bader charges are from critic2, with the smooth valence density summed in the whole density's basins, so they can differ from all-electron ones. The warm-ups start from neutral atoms' density, which in a charged cell draws a harmless warning from VASP's mixer (BRMIX).", "definitions": "A positive shift is to a higher binding energy. It's that between two peaks of one sample, with one Fermi level, in the limit of few defects. A defect that moves the Fermi level also moves all the peaks together, which isn't counted. A charged defect's own potential is counted, with no screening by free carriers or by a nearby defect of the other sign. The initial-state part is from the Kohn–Sham core level in the ground state, and the screening part is the rest, which is negative where the electrons screen the hole better than at the reference. The final state is the one that an SCF with a closed shell reached, and there are no satellites, widths or intensities. Few atoms lie beside a dilute defect, so a shift doesn't show that its peak could be seen. A small v is a vacancy.", "lab_check": "This method missed its lab check, whose mark was a mean miss of 25%. On 36 shifts of a host's atom with one or two known bonds changed, r²SCAN's mean miss was 0.63 eV, or 56% of the measured shifts' mean size (59% in HSE06 and 52% in PBEsol). Of the 34 that were measured at 0.3 eV or more, it gave 33 the right sign and 1 almost no shift, but it gave the smaller shift of Si–H in silicon the wrong sign. All are lines of O, C, Si, Ge or As, so no metal's line was checked, and none was measured at a lone defect in a bulk crystal. They are of the same bond at a surface, at an interface or in a film, where its strain, screening and charge differ. Our shift was too large in 13 of the 14 where our defect was charged (mostly O–H), and too small in 15 of the 22 where it was neutral. On 6 shifts between two forms of a guest, mostly in heavily doped or implanted samples, r²SCAN's mean miss was 2.55 eV (89%), with every sign right. Most of that miss is from two shifts in SiO₂ between forms of opposite charge, which it made about 2.5 times too large.", "known_error": "In our tests in r²SCAN, a cell about twice as large moved 35 shifts at 16 charged defects by a mean 0.02 eV (1.5% of their mean size) and at most 0.08, and 12 shifts at 6 neutral ones by a mean 0.04 eV (6%) and at most 0.15, at a deep defect in silicon. A cutoff of 600 eV with harder PAW files for the light elements moved 20 shifts by a mean 0.01 eV (0.7%). Like atoms' core levels in the perfect cells differ by up to 0.04 eV, and mostly by under 0.01, so a shift of under 0.1 eV means little. Searching 61 defects again, with three times the random moves, found a lower state at 7 of their 183 stable charges (4%).", "notes": ["In our tests on a few gas molecules, the frozen core of this PAW file for Al put two Al 2p shifts a mean 0.15 eV (12%) off all-electron ΔSCF's in PySCF."], "lines": [{"line": "Al 2p", "atom": "Al1", "which": "the defect's own Al", "neighbours_in_r²SCAN": "6 O at 1.84 to 2.17 Å", "Bader_charge_in_r²SCAN_e": 2.52, "against": "the line of Al_Hf(-1) in the same crystal", "shift_eV": {"r²SCAN": -0.64, "HSE06": -0.66, "PBEsol": -0.62}, "agreement_between_methods": "The three methods agree on the sign. They span 0.04 eV, or 6% of their mean size.", "parts_in_r²SCAN_eV": {"initial_state": -0.63, "screening": -0.01}, "alignment_and_images_included_in_r²SCAN_eV": -0.3, "reference_sites_in_r²SCAN": [{"neighbours": "6 O at 1.85 to 2.12 Å", "Bader_charge_e": 2.52}]}, {"line": "Sn 3d", "atom": "Sn2", "which": "the defect's own Sn", "neighbours_in_r²SCAN": "7 O at 2.17 to 2.71 Å", "Bader_charge_in_r²SCAN_e": 1.5, "against": "the line of Sn_Hf(0) in the same crystal", "shift_eV": {"r²SCAN": -2.34, "HSE06": -2.41, "PBEsol": -2.14}, "agreement_between_methods": "The three methods agree on the sign. They span 0.27 eV, or 12% of their mean size.", "parts_in_r²SCAN_eV": {"initial_state": -2.21, "screening": -0.13}, "alignment_and_images_included_in_r²SCAN_eV": -0.59, "reference_sites_in_r²SCAN": [{"neighbours": "7 O at 2.04 to 2.39 Å", "Bader_charge_e": 2.56}]}, {"line": "O 1s", "atom": "O3", "which": "the O whose bonds the defect changes most, or one of several such, which is on or near a site of its own, 1.8 Å from the nearest part of the defect", "neighbours_in_r²SCAN": "1 Al at 1.84 Å, 1 Hf at 2.05 Å and 1 Sn at 2.21 Å", "Bader_charge_in_r²SCAN_e": -1.43, "against": "the line of O on the same kind of site in the perfect crystal", "shift_eV": {"r²SCAN": -1.26, "HSE06": -1.32, "PBEsol": -1.21}, "shift_from_the_mean_line_of_all_its_sites_eV": {"r²SCAN": -1.51, "HSE06": -1.58, "PBEsol": -1.45}, "agreement_between_methods": "The three methods agree on the sign. They span 0.11 eV, or 9% of their mean size.", "parts_in_r²SCAN_eV": {"initial_state": -1.14, "screening": -0.12}, "alignment_and_images_included_in_r²SCAN_eV": -0.57, "reference_sites_in_r²SCAN": [{"share": 0.5, "neighbours": "4 Hf at 2.14 to 2.25 Å", "Bader_charge_e": -1.35, "shift_from_the_mean_eV": 0.24}, {"is_this_atom's": true, "share": 0.5, "neighbours": "3 Hf at 2.04 to 2.14 Å", "Bader_charge_e": -1.29, "shift_from_the_mean_eV": -0.24}]}], "structure_in_r²SCAN": {"shape": "One Al lies on a 7-fold site of Hf, with 6 O at 1.84 to 2.17 Å. One Sn lies 0.38 Å from a 7-fold site of Hf, with 7 O at 2.17 to 2.71 Å. Those two atoms are 3.61 Å apart.", "largest_force_eV_per_Å": 0.03, "triplet_above_the_closed_shell_at_this_structure_and_k_point_eV": 2.35, "nearest_and_most_shifted_atoms": {"columns": "atom, x, y and z (Å from the defect's middle), Bader charge (e), and initial-state shift (eV; Al 2p, Hf 4f, O 1s and Sn 3d) from its own site in the perfect crystal, or for one of the defect's own atoms from its reference", "rows": ["Al1 -1.229 -1.291 0.296 +2.52 -0.63", "Sn2 1.229 1.291 -0.295 +1.50 -2.21", "O3 -0.622 0.145 -0.674 -1.43 -1.14", "O4 0.364 -2.226 0.413 -1.41 -0.74", "O5 -0.585 -0.512 1.960 -1.38 -0.67", "O6 -2.340 -2.646 1.284 -1.42 -0.51", "O7 -1.989 -2.418 -1.240 -1.43 -0.75", "O8 0.359 3.151 0.410 -1.29 -0.84", "O9 -2.876 -0.076 1.021 -1.41 -0.83", "O10 0.698 2.132 -2.295 -1.30 -0.68", "O11 2.383 -0.201 1.287 -1.33 -0.97", "O12 2.809 -0.239 -1.606 -1.33 -0.77", "O13 3.258 2.664 -1.440 -1.34 -0.96", "O14 2.805 2.631 1.463 -1.33 -0.98", "O15 -2.802 0.134 -1.823 -1.29 -1.42", "Hf16 1.152 -1.559 2.287 +2.63 -0.68", "Hf17 -0.984 0.954 -2.520 +2.61 -0.84"]}, "references": {"Al_Hf(-1)": "One Al lies on a 7-fold site of Hf, with 6 O at 1.85 to 2.12 Å.", "Sn_Hf(0)": "One Sn lies on a 7-fold site of Hf, with 7 O at 2.04 to 2.39 Å."}, "primitive_cell_Å": ["5.1136 0.0000 -0.0068", "0.0000 5.1816 0.0000", "-0.8647 0.0000 5.2237"], "supercell_matrix": [[-1, 2, -1], [1, 2, 1], [2, -1, -1]], "nearest_image_Å": 12.4}, "run_times": ["r²SCAN relaxation in VASP, with core levels and a triplet's single point, 3 runs (144 atoms): 535 to 1,025 s each on 16 vCPUs (AMD EPYC).", "r²SCAN relaxation of the perfect cell in VASP, with core levels and Bader charges (144 atoms): 341 s on 16 vCPUs (AMD EPYC).", "r²SCAN single point in VASP, and its Bader charges in critic2, 4 runs (144 atoms): 180 to 274 s each on 16 vCPUs (AMD EPYC, Intel Xeon).", "r²SCAN single points without a core hole and with each, in VASP, from a semilocal warm-up, 4 runs (144 atoms): 285 to 962 s each on 16 vCPUs (AMD EPYC, Intel Xeon).", "HSE06 single point without a core hole, in VASP, from a semilocal warm-up, 4 runs (144 atoms): 1,096 to 1,899 s each on 16 vCPUs (AMD EPYC, Intel Xeon).", "HSE06 single point with a core hole, in VASP, from a semilocal warm-up, 7 runs (144 atoms): 1,254 to 2,191 s each on 16 vCPUs (AMD EPYC, Intel Xeon).", "PBEsol single points without a core hole and with each, in VASP, from a semilocal warm-up, 4 runs (144 atoms): 199 to 658 s each on 16 vCPUs (AMD EPYC, Intel Xeon).", "PBEsol single point without a core hole, in VASP, from a semilocal warm-up (144 atoms): 222 s on 16 vCPUs (AMD EPYC)."]}